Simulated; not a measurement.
{"formula": "Mg2Pd2Zn", "space_group": "Immm", "property": "optical response and colour of a metal", "method": {"name": "r²SCAN", "program": "dft", "known_error": "In our tests on 21 metals, its reflectance near 633 nm missed the measured one by 4 percentage points in the median, but by 19 to 28 in copper, TiN and AuAl₂, and in an earlier test by 38 in VN."}, "notes": ["The spectrum is that of independent particles, without local fields or spin–orbit coupling. The free electrons' damping isn't calculated, but taken as 0.1 eV. The transitions between bands are smeared by 0.1 eV, and their lifetimes, which would smooth peaks and dips, are left out.", "A reflectance is a flat surface's at normal incidence, and the colour is that of its mirror reflection in daylight. They and ε are means over polarisations. The film is free-standing and has that mean ε, and the sunlight is AM1.5G. The sphere is far smaller than the wavelength, and a value for a range is a mean over photon energy.", "The lowest plasmon is taken as the first energy at which ε₁ rises through zero with an ε₂ under 2, or under 5 if that zero is sharp. The strongest peak of energy loss can lie far higher. Over 8 eV ε₁ often grazes zero, so the plasmon can be many eV wide, and another zero could have counted. Its energy hasn't been tested against measurement."], "values": {"unscreened_plasma_energy_of_free_electrons_eV": 6.83, "least_unscreened_plasma_energy_over_polarisations_eV": 5.37, "polarisation_of_plasmon_and_onset": "along a", "lowest_plasmon_eV": 8.73, "interband_onset_eV": null, "reflectance_percent": {"450 nm": 55, "550 nm": 59, "633 nm": 59, "650 nm": 62}, "permittivity_at_633_nm": {"ε1": -6.4, "ε2": 8.8}, "interband_ε2": {"0.5 eV": 65, "0.75 eV": 24, "1 eV": 12, "1.25 eV": 9.7, "1.5 eV": 9.2, "2 eV": 8.7, "3 eV": 8.8, "5 eV": 4.3}, "plasmonic_quality_−ε1/ε2_at_633_nm": 0.73, "colour_CIELAB": {"L*": 81, "a*": -1, "b*": 3, "C*": 3}, "sunlight_absorbed_by_an_opaque_piece_percent": 29, "daylight_through_a_10_nm_film_percent": 39, "width_of_hyperbolic_range_eV": 0.0, "absorption_of_a_small_sphere_in_water_um2_per_um3": {"400 to 700 nm": 24, "700 to 1350 nm": 5.3}, "mean_interband_ε2_from_800_to_2500_nm": 20}, "structure": {"cell": {"a": 4.019, "b": 5.627, "c": 7.549}, "sites": [["Mg", "4i", 0, 0, 0.3031], ["Pd", "4g", 0, 0.2629, 0], ["Zn", "2b", 0, 0.5, 0.5]], "relaxed_in": "r²SCAN", "starting_structure": "a calculated one from the Alexandria database"}, "ground_state": {"method": "r²SCAN", "program": "dft", "energy_above_hull_meV_per_atom": 61, "magnetic_order": "none"}, "notes_on_the_results": {"notes": ["The free electrons' plasma energy is 6.83 eV (8.2 along a, 5.4 along b and 6.6 along c). The plasmon is given for light polarised along a, where the crystal conducts best. That polarisation's ε₁ first rises through zero at 8.19 eV, but with an ε₂ of 2.0 that is too damped to count as a plasmon. With such a loss a zero counts only if its width is under a fifth of its energy, and this one's width is 7.56 eV. The lowest zero that is sharp, or has little loss, is the plasmon at 8.73 eV.", "Up to 8 eV, the mean ε₂ of the transitions between bands has a local peak of 9.9 at 2.2 eV. For light polarised along a, the ε₂ of the transitions between bands is already over 1 at 0.3 eV, the lowest energy that is looked at, so no onset is given. A clear window, in which it stays under 1 just above the plasmon, is looked for only where the plasmon lies under 5 eV.", "At 633 nm, by axis, ε is −15 + 6.8i along a, −1.6 + 11i along b and −2.6 + 8.2i along c. Depending on the polarisation, it reflects 82% along a, 47% along b and 47% along c, a contrast of 35 points.", "The absorption of a small sphere of it in water has no strong, clear peak between 0.5 and 5 eV, but rises to 111 μm² per μm³ by 5 eV. The sphere's plasmon needs ε₁ near −3.5 and a small ε₂.", "From 7.72 eV to 7.88 eV, ε₁ is negative for one polarisation and positive for another, and that is the widest of several such stretches. But to count as hyperbolic it has to be larger in size than ε₂ in both, and no such range is 0.05 eV wide. Within that stretch it comes nearest at 7.80 eV, where ε is −0.16 + 2.1i along a, −0.88 + 2.2i along b and 0.02 + 2.3i along c."]}, "run_times": {"this_property": ["r²SCAN single point with independent-particle optics (5 atoms, 768 k-points, 384-point k-mesh for the optics, 71 bands, k·p interpolation between the k-points): 40 s on 4 vCPUs (AMD EPYC)."]}}